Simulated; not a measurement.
{"formula": "GaPSeS3", "space_group": "P1", "property": "Bader charges", "method": {"name": "r²SCAN, with Bader's analysis of the density", "program": "our DFT code", "known_error": "In our tests on over 100 crystals, our DFT code's and VASP's mean charges of an element differed by 0.01 e in the median, and by about 0.3 e at most, in perchlorates, where our DFT code's match a calculation with all the electrons."}, "notes": ["A Bader charge is not an oxidation state: in a salt it's usually smaller, and in an alloy it also counts how the atoms share the space.", "Our own script averages the atoms' charges, and gives any maximum of the density on a bond between two like atoms of a non-metal or metalloid to those atoms.", "The remaining notes are on the crystal's structure and ground state.", "The gap in r²SCAN is typically 20 to 30% too narrow, by our tests."], "values": {"mean_charges_e": {"Ga": 1.24, "P": 1.28, "Se": -0.38, "S": -0.71}, "mean_basin_volumes_Å3": {"Ga": 13.2, "P": 11.6, "Se": 31.6, "S": 28.9}}, "structure": {"cell": {"a": 5.611, "b": 5.718, "c": 5.937, "alpha": 117.49, "beta": 118.06, "gamma": 90.1}, "sites": [["Ga", "1a", 0, 0, 0], ["P", "1a", 0.2567, 0.7616, 0.5057], ["Se", "1a", 0.8854, 0.4092, 0.2509], ["S", "1a", 0.1543, 0.0935, 0.7446], ["S", "1a", 0.3552, 0.8577, 0.2605], ["S", "1a", 0.5937, 0.6569, 0.7444]], "relaxed_in": "r²SCAN", "starting_structure": "a calculated one from the Open Quantum Materials Database"}, "ground_state": {"method": "r²SCAN", "program": "our DFT code", "energy_above_hull_meV_per_atom": 3, "magnetic_order": "none"}, "run_times": {"this_property": ["Our DFT code, r²SCAN single point with Bader charges (6 atoms, 294 k-points): 25 s on 4 vCPUs (AMD EPYC)."]}}